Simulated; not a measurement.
{"material": "amorphous SiO₂/largely crystalline HfO₂ with an oxide layer of 75% Dy and 25% Ge", "family": "dipole layers between amorphous silica and largely crystalline hafnia", "design": {"dopant": "Ge", "codopant": "Dy", "share": 75}, "added_cations_1e14_per_cm2": {"Dy": 5.44, "Ge": 1.81}, "method": "Learned potentials made this structure. NEP89 quenched the two films, and PET-MAD relaxed them, and then, with every mass set to 25 u, melted the middle of the stack at 5000 K, held it at 3200 K for 4.5 ps, cooled it to 1400 K in 9 ps and then to 100 K, and relaxed it. r²SCAN in our DFT code at 500 eV (PAW, Γ point, dipole correction) then relaxed it for up to 12 steps, towards 0.12 eV/Å. Atoms tagged 0 stayed where the potentials put them, and those tagged 2 moved as one body. The undoped stacks' and crystalline oxides' values were calculated beforehand in our DFT code, with the same PAW files. A threshold shift is the vacuum step of a blank, which is the same stack with a layer of HfO₂, less this stack's. The learned potential is poor for open 4f shells, so it melted Y in place of Dy, and only the DFT relaxation tells the two apart. There Dy is trivalent, with its 4f electrons held in the core, so their levels are left out of the gap.", "check_against_measurements": "This method missed its check: for six elements, differences between mean shifts were 0.32 V off, where 0.25 was allowed and predicting no change gives 0.44. That supports a large change's direction, and not its size. The other quantities are unchecked. Measured with Dy alone, in other stacks: about −0.25 V from a 1 nm cap, of which an unknown share reached the interface (Van Elshocht et al., Journal of Vacuum Science and Technology B 27, 209, 2009). No measured shift was compared for Ge.", "limits": "There is no silicon channel, gate metal or fixed charge, and the layer was put at the interface by hand. The potentials have no explicit long-range electrostatics. PET-MAD's energies favour large dipoles more than r²SCAN's do, so it probably exaggerates differences between layers. The slab's free faces can set its gap. The melt's height is fixed by an assumed volume for each oxide, which the added thickness mostly repeats.", "note": "This is one small glass. Its step scatters from glass to glass by 0.6 to 1.2 V, depending on the layer, so only the mean of many is a prediction. A state's shares are as our DFT code divides it among the atoms, and another division would give other shares.", "caution": "Some of these results are doubtful; see the notes after them.", "zero_of_the_shifts": "The blank only adds HfO₂ to HfO₂, which should shift nothing, yet its vacuum step lies 0.26 ± 0.05 V from that of the stack with no layer, for an unknown cause. So the zero of these shifts is unsure by about that much, and those from the blank were mostly more negative than the measured ones.", "threshold_shift_of_all_cells_V": {"mean": -0.312, "standard_error": 0.073, "cells": 125, "mean_from_the_stack_with_no_layer": -0.043}, "r2SCAN": {"vacuum_step_hafnia_less_silica_eV": -1.231, "slab_gap_eV": 3.986, "highest_filled_state_shares": {"Si": 0.0, "O": 0.96, "Hf": 0.04, "Dy": 0.0, "Ge": 0.0}, "lowest_empty_state_shares": {"Si": 0.02, "O": 0.52, "Hf": 0.35, "Dy": 0.08, "Ge": 0.03}, "threshold_shift_V": -0.686, "largest_force_left_eV_per_angstrom": 0.662, "dopants": {"Dy": {"effective_coordination_number": 5.2, "oxygen_bond_angstrom": 2.278, "share_of_its_oxygens_on_Si": 0.31, "share_of_its_oxygens_on_Hf": 0.69}, "Ge": {"effective_coordination_number": 3.97, "oxygen_bond_angstrom": 1.753, "share_of_its_oxygens_on_Si": 0.38, "share_of_its_oxygens_on_Hf": 0.5}}, "Si_O_Si_bridges": 44, "oxygens_on_one_Si": 9, "O_O_bonds": 0}, "structure_from_the_learned_potentials": {"cell_angstrom": [10.5, 10.5, 29.0], "elements": "Si Si O O Si O Si O O O O O Si O O O Si O O O O Si O O Si O O O O O Si O O O O O O Si O O Si O O O Si O O O O O O Si O Si O O O Si O Si Si O Si Si Si Si Si O Si O Si O O O O Hf O Hf O O Hf O O Hf Hf Hf O Hf Hf O Hf O O O O O O O O Hf Hf O O O Hf Hf O Hf O O O O O Hf O O Hf Hf O O O Hf O O O O O Hf O O O Hf Hf O O O O Hf Hf Hf O O O O O O O Dy O O O Dy Dy Ge O Dy O Dy Ge O O O O O Dy", "tags": "111011001010100101001111001110011000111011100111001000000111101000000110222122221111121121111222212122212212221121122211112111211122212211212121111111111111111111111", "positions_angstrom": [[9.756, 7.693, 11.501], [0.058, 4.957, 11.248], [9.497, 7.75, 9.891], [8.092, 8.083, 7.637], [0.235, 2.971, 8.942], [9.52, 1.158, 12.506], [3.524, 4.917, 7.662], [3.116, 3.634, 6.718], [3.043, 0.955, 10.304], [4.098, 6.416, 5.17], [3.877, 3.255, 11.483], [0.769, 2.7, 5.741], [3.704, 1.673, 14.427], [2.774, 8.664, 6.14], [2.64, 6.227, 7.303], [7.439, 1.45, 9.727], [5.498, 5.743, 5.803], [0.428, 4.408, 9.696], [1.29, 6.825, 5.215], [4.812, 10.078, 5.734], [3.989, 6.065, 11.336], [3.236, 4.7, 10.842], [5.821, 8.265, 12.541], [2.203, 2.176, 14.774], [6.309, 0.128, 5.929], [5.06, 5.32, 7.309], [10.298, 10.498, 14.678], [8.009, 9.724, 13.619], [3.297, 4.606, 9.246], [6.863, 2.955, 7.372], [2.055, 2.389, 6.698], [4.987, 1.907, 8.804], [10.266, 9.096, 12.266], [10.346, 6.828, 7.556], [1.585, 2.335, 8.256], [8.13, 5.674, 8.65], [1.529, 1.942, 12.086], [6.725, 0.509, 10.865], [5.366, 10.33, 10.244], [6.619, 6.899, 5.747], [10.48, 2.178, 11.714], [10.255, 1.972, 10.127], [6.589, 4.129, 10.634], [3.594, 10.123, 8.17], [2.75, 7.057, 5.91], [0.326, 6.522, 11.808], [8.907, 5.264, 11.016], [8.356, 7.485, 12.341], [6.418, 1.572, 5.169], [9.166, 7.465, 5.315], [6.497, 1.339, 12.216], [3.431, 10.082, 6.563], [10.021, 4.987, 5.804], [7.791, 7.989, 6.029], [2.642, 0.963, 6.199], [6.151, 4.342, 5.195], [6.517, 0.387, 7.514], [9.605, 10.233, 13.252], [4.37, 0.607, 15.44], [4.247, 0.55, 9.315], [3.059, 1.763, 11.671], [9.66, 3.036, 7.725], [7.555, 5.315, 10.15], [9.029, 7.041, 8.476], [10.364, 6.546, 5.945], [6.956, 3.012, 5.739], [6.589, 1.735, 8.399], [8.534, 3.008, 5.342], [9.867, 3.431, 6.15], [10.189, 3.668, 12.259], [7.375, 8.753, 12.399], [7.341, 9.453, 5.476], [6.004, 7.283, 23.824], [8.397, 9.032, 21.817], [3.197, 0.282, 23.772], [5.631, 6.234, 15.066], [5.675, 2.033, 22.013], [9.814, 0.279, 22.303], [6.004, 0.283, 23.825], [3.147, 9.034, 21.815], [7.384, 7.741, 17.208], [7.336, 1.929, 15.724], [9.702, 3.68, 20.173], [0.702, 1.939, 19.337], [9.17, 5.532, 19.755], [7.148, 9.032, 23.402], [9.992, 7.289, 20.271], [5.539, 2.107, 19.447], [4.562, 7.283, 22.298], [0.751, 4.274, 15.321], [0.862, 8.953, 19.806], [6.406, 3.707, 18.047], [4.441, 3.141, 14.19], [5.675, 5.532, 22.012], [3.146, 2.034, 21.815], [0.755, 0.279, 23.828], [3.146, 5.536, 21.816], [9.039, 3.909, 16.721], [8.445, 3.784, 23.777], [5.526, 5.446, 18.941], [1.9, 5.53, 23.403], [6.004, 3.784, 23.826], [0.425, 9.031, 22.015], [2.097, 9.43, 16.564], [7.149, 5.532, 23.403], [1.9, 2.03, 23.403], [7.205, 8.853, 18.933], [7.149, 2.032, 23.403], [0.754, 3.781, 23.831], [3.195, 3.782, 23.771], [4.367, 9.203, 17.979], [2.09, 7.519, 19.223], [8.396, 2.034, 21.818], [10.359, 5.52, 16.589], [10.166, 9.022, 18.247], [3.196, 7.283, 23.774], [9.812, 7.28, 22.303], [4.563, 3.784, 22.299], [1.942, 0.166, 19.302], [0.357, 5.456, 18.521], [4.929, 3.929, 20.175], [2.169, 5.401, 19.753], [0.424, 5.531, 22.016], [5.942, 5.634, 13.101], [7.561, 6.107, 18.745], [4.969, 7.142, 20.112], [0.424, 2.031, 22.018], [3.06, 0.41, 17.548], [1.679, 1.938, 17.478], [10.009, 0.269, 20.181], [0.756, 7.28, 23.828], [1.901, 9.029, 23.402], [9.812, 3.78, 22.304], [7.201, 1.175, 19.125], [8.445, 7.283, 23.777], [8.446, 0.281, 23.775], [4.788, 0.335, 20.238], [5.393, 9.043, 19.648], [4.564, 0.284, 22.3], [8.646, 0.018, 18.603], [5.674, 9.033, 22.012], [5.579, 6.587, 17.185], [8.396, 5.535, 21.818], [1.184, 6.934, 16.145], [6.718, 4.625, 15.387], [9.774, 1.484, 17.854], [1.875, 4.716, 11.724], [6.558, 10.476, 15.331], [8.094, 9.681, 16.708], [8.999, 6.989, 16.333], [1.852, 3.51, 19.8], [0.057, 8.812, 16.154], [2.501, 4.416, 14.125], [5.572, 6.67, 11.743], [6.639, 6.694, 10.398], [6.083, 3.386, 12.616], [4.514, 1.692, 17.907], [3.121, 7.439, 17.124], [7.339, 3.462, 16.554], [3.534, 5.468, 18.361], [6.377, 8.107, 15.405], [7.641, 9.693, 11.12], [3.693, 6.057, 15.094], [3.761, 1.015, 12.907], [0.214, 2.154, 15.899]]}, "structure_after_r2SCAN": {"cell_angstrom": [10.5, 10.5, 29.0], "elements": "Si Si O O Si O Si O O O O O Si O O O Si O O O O Si O O Si O O O O O Si O O O O O O Si O O Si O O O Si O O O O O O Si O Si O O O Si O Si Si O Si Si Si Si Si O Si O Si O O O O Hf O Hf O O Hf O O Hf Hf Hf O Hf Hf O Hf O O O O O O O O Hf Hf O O O Hf Hf O Hf O O O O O Hf O O Hf Hf O O O Hf O O O O O Hf O O O Hf Hf O O O O Hf Hf Hf O O O O O O O Dy O O O Dy Dy Ge O Dy O Dy Ge O O O O O Dy", "tags": "111011001010100101001111001110011000111011100111001000000111101000000110222122221111121121111222212122212212221121122211112111211122212211212121111111111111111111111", "positions_angstrom": [[9.774, 7.574, 11.478], [0.1, 4.878, 11.265], [9.514, 7.723, 9.881], [8.092, 8.083, 7.637], [0.225, 2.911, 8.95], [9.542, 1.045, 12.568], [3.524, 4.917, 7.662], [3.116, 3.634, 6.718], [2.964, 0.933, 10.209], [4.098, 6.416, 5.17], [3.756, 3.13, 11.51], [0.769, 2.7, 5.741], [4.114, 1.268, 14.205], [2.774, 8.664, 6.14], [2.64, 6.227, 7.303], [7.452, 1.303, 9.691], [5.498, 5.743, 5.803], [0.43, 4.336, 9.7], [1.29, 6.825, 5.215], [4.812, 10.078, 5.734], [3.99, 5.864, 11.508], [3.208, 4.572, 10.857], [5.873, 8.018, 12.63], [2.692, 1.849, 14.718], [6.309, 0.128, 5.929], [5.06, 5.32, 7.309], [10.538, 10.218, 14.614], [8.075, 9.565, 13.633], [3.326, 4.606, 9.255], [6.863, 2.955, 7.372], [2.055, 2.389, 6.698], [4.994, 1.9, 8.825], [10.272, 8.996, 12.203], [10.346, 6.828, 7.556], [1.585, 2.335, 8.256], [8.13, 5.674, 8.65], [1.518, 1.808, 12.161], [6.73, 0.345, 10.818], [5.326, 10.261, 10.21], [6.619, 6.899, 5.747], [10.481, 2.063, 11.726], [10.286, 1.877, 10.132], [6.822, 3.9, 10.645], [3.594, 10.123, 8.17], [2.75, 7.057, 5.91], [0.382, 6.446, 11.802], [8.977, 5.283, 10.996], [8.396, 7.348, 12.354], [6.418, 1.572, 5.169], [9.166, 7.465, 5.315], [6.58, 1.122, 12.194], [3.431, 10.082, 6.563], [10.021, 4.987, 5.804], [7.791, 7.989, 6.029], [2.642, 0.963, 6.199], [6.151, 4.342, 5.195], [6.517, 0.387, 7.514], [9.658, 10.08, 13.257], [4.654, 0.079, 15.144], [4.235, 0.54, 9.31], [3.028, 1.627, 11.629], [9.66, 3.036, 7.725], [7.619, 5.2, 10.142], [9.029, 7.041, 8.476], [10.364, 6.546, 5.945], [6.956, 3.012, 5.739], [6.589, 1.735, 8.399], [8.534, 3.008, 5.342], [9.867, 3.431, 6.15], [10.11, 3.556, 12.221], [7.392, 8.599, 12.429], [7.341, 9.453, 5.476], [6.688, 6.51, 23.646], [9.08, 8.259, 21.638], [3.88, -0.49, 23.593], [6.1, 5.785, 15.019], [6.359, 1.26, 21.835], [10.497, -0.494, 22.124], [6.687, -0.489, 23.646], [3.831, 8.261, 21.636], [7.892, 7.167, 17.149], [7.799, 1.435, 15.455], [10.368, 2.921, 19.972], [1.324, 1.249, 19.204], [9.756, 4.772, 19.574], [7.832, 8.259, 23.223], [10.65, 6.493, 20.092], [6.181, 1.334, 19.189], [5.246, 6.51, 22.119], [1.188, 3.795, 15.128], [1.396, 8.247, 19.609], [6.833, 3.055, 17.735], [4.953, 2.684, 14.034], [6.359, 4.759, 21.834], [3.83, 1.261, 21.637], [1.438, -0.493, 23.649], [3.83, 4.763, 21.637], [9.523, 3.354, 16.606], [9.128, 3.011, 23.598], [6.06, 4.721, 18.788], [2.584, 4.757, 23.224], [6.688, 3.011, 23.648], [1.108, 8.259, 21.836], [2.507, 8.887, 16.398], [7.833, 4.759, 23.224], [2.583, 1.258, 23.224], [7.594, 8.295, 18.848], [7.832, 1.259, 23.224], [1.438, 3.008, 23.652], [3.879, 3.01, 23.592], [4.81, 8.437, 17.723], [2.659, 6.835, 19.07], [9.08, 1.261, 21.64], [10.837, 5.01, 16.413], [10.636, 8.3, 18.101], [3.88, 6.51, 23.595], [10.496, 6.508, 22.124], [5.247, 3.011, 22.12], [2.543, -0.554, 19.106], [0.933, 4.766, 18.301], [5.564, 3.12, 19.962], [2.72, 4.702, 19.609], [1.108, 4.758, 21.837], [6.124, 5.308, 13.032], [8.111, 5.407, 18.664], [5.512, 6.371, 19.96], [1.107, 1.258, 21.839], [3.608, -0.261, 17.28], [2.327, 1.32, 17.361], [10.632, -0.46, 20.026], [1.44, 6.508, 23.649], [2.585, 8.257, 23.223], [10.496, 3.008, 22.125], [7.952, 0.733, 19.138], [9.129, 6.51, 23.598], [9.129, -0.492, 23.596], [5.393, -0.372, 20.036], [5.738, 8.292, 19.444], [5.247, -0.489, 22.121], [9.204, -0.606, 18.528], [6.358, 8.261, 21.833], [6.17, 5.913, 17.093], [9.08, 4.762, 21.639], [1.575, 6.463, 15.905], [7.285, 4.14, 15.084], [10.404, 0.764, 17.701], [1.826, 4.585, 11.717], [6.79, 10.056, 15.607], [8.596, 9.123, 16.681], [9.442, 6.451, 16.173], [2.484, 2.81, 19.67], [0.436, 8.344, 15.958], [2.97, 4.01, 13.987], [5.607, 6.446, 11.799], [6.595, 6.493, 10.406], [6.785, 3.134, 12.75], [5.489, 0.536, 17.527], [3.488, 6.758, 16.956], [7.842, 2.952, 16.291], [4.072, 4.777, 18.215], [6.808, 7.632, 15.422], [7.575, 9.484, 11.099], [4.16, 5.547, 15.115], [3.832, 0.723, 12.68], [0.736, 1.655, 15.786]]}, "notes_on_the_results": {"known_limit": "Where our DFT code holds a lanthanide's 4f shell in the core, it uses pslibrary's PAW files with an added f projector. That projector was set by agreement with VASP, so a repeat in VASP isn't wholly independent. "}, "run_times": ["melt and quench of 2 cells with the learned potential PET-MAD, 64 runs (165 atoms): 2,456 to 5,057 s each on 4 vCPUs (AMD EPYC, Intel Xeon).", "r²SCAN relaxation in our DFT code, 128 runs (165 atoms): 150 to 1,393 s each on 16 vCPUs (AMD EPYC, Intel Xeon).", "HSE06 single point in our DFT code, 3 runs (165 atoms): 461 to 1,679 s each on 16 vCPUs (AMD EPYC, Intel Xeon)."]}